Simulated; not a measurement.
{"formula": "Ga3Bi", "space_group": "P4mm", "property": "relaxed structure and formation energy", "method": {"name": "r²SCAN", "program": "dft", "known_error": "On compounds other than oxides and halides in our tests, it missed measured formation enthalpies by 0.06 eV per atom and volumes by 1.6% on average. Its competing phases and elements may have used any of our builds. Put on one zero, their energies agreed within 0.13 meV per atom in nine of ten, but about one magnetic run in fifty ended in another state."}, "notes": ["The values with spin–orbit coupling rest on a further run, with no atom moved. All the others leave it out.", "The hull is built from a list of measured and predicted phases of these elements, in the same method. Most of those were relaxed by a learned potential and then loosely by DFT, which in a few left the potential's cell as it was.", "Without spin–orbit coupling, which lowers free atoms of Tl, Pb, Bi and Po, the cohesive energy is too high.", "The states at the Fermi level are averaged over about 0.1 eV.", "A label such as Ga1 counts that element's sites, in the structure's order.", "The formation energy is relative to α-Ga and rhombohedral Bi."], "structure": {"cell": {"a": 3.932, "c": 5.858}, "sites": [["Ga", "1a", 0, 0, 0], ["Ga", "2c", 0.5, 0, 0.3213], ["Bi", "1b", 0.5, 0.5, 0.705]], "relaxed_in": "r²SCAN", "before_relaxation": {"source": "a calculated one from the Alexandria database", "space_group": "P4mm", "cell": {"a": 4.004, "c": 5.803}, "sites": [["Ga", "1a", 0, 0, 0], ["Ga", "2c", 0.5, 0, 0.3538], ["Bi", "1b", 0.5, 0.5, 0.7656]]}}, "values": {"formation_energy_eV_per_atom": 0.152, "energy_above_hull_meV_per_atom": 165, "cohesive_energy_eV_per_atom": 2.55, "band_gap_eV": 0.0, "states_at_fermi_level_per_eV_per_atom": 0.4, "unenhanced_sommerfeld_coefficient_mJ_per_K2_per_mol_of_atoms": 0.94, "density_g_per_cm3": 7.67, "volume_Å3_per_atom": 22.64, "magnetic_order": "none", "formation_energy_with_spin_orbit_eV_per_atom": 0.161, "band_gap_with_spin_orbit_eV": 0.0, "states_at_fermi_level_with_spin_orbit_per_eV_per_atom": 0.4, "dimensions_of_bonding": 3, "is_polar": true, "nearest_neighbours_Å": {"Ga–Ga": 2.72, "Ga–Bi": 2.99}, "neighbours": {"Ga1": "4 Ga at 2.72 Å and 4 Bi at 3.27 Å", "Ga2": "6 Ga (2 at 2.72 and 4 at 2.78 Å) and 2 Bi at 2.99 Å", "Bi": "8 Ga (4 at 2.99 and 4 at 3.27 Å)"}, "shortest_distances_of_other_pairs_Å": {"Bi–Bi": 3.93}, "lowest_mixture_of_other_formulas": [{"formula": "GaBi", "space_group": "F-43m", "share_of_atoms": 0.5, "formation_energy_eV_per_atom": -0.025, "structure_is_from": "the Materials Project"}, {"formula": "Ga", "share_of_atoms": 0.5}], "energy_above_that_mixture_meV_per_atom": 165}, "notes_on_the_results": {"notes": ["DFT reaches this structure both by itself and after a learned potential has taken the relaxation's first steps. No distortion of lower symmetry was looked for, except any that an order of spins or orbitals brings, so the crystal may be unstable against one.", "Another structure of this formula, one built by analogy with a form of Tl₃Bi, in space group P6_3/mmc, lies 57 meV per atom above the crystal.", "No lower state came from starting with parallel or opposed spins."]}, "run_times": {"relaxation_and_ground_state": ["The learned potential PET-MAD, first guess at the structure, which DFT may not use (4 atoms): 9 s on 4 vCPUs (AMD EPYC).", "r²SCAN single point, 13 runs: from 6 s (4 atoms, 392 k-points, light settings) to 15 s (8 atoms, 250 k-points, spin-polarised, light settings) on 4 vCPUs (Intel Xeon), summing to 2.1 min.", "r²SCAN relaxation, 5 runs (4 atoms): from 8 s (150 k-points, 2 steps) to 29 s (392 k-points, 12 steps) on 4 vCPUs (Intel Xeon), summing to 78 s.", "r²SCAN relaxation (4 atoms, 2,304 k-points, 7 steps): 14 s on 16 vCPUs (Intel Xeon).", "r²SCAN single point with band energies (4 atoms, 490 k-points, bands at 233 k-points): 18 s on 4 vCPUs (Intel Xeon).", "r²SCAN single point with density of states (4 atoms, 1,728 k-points): 15 s on 4 vCPUs (Intel Xeon).", "r²SCAN+SOC single point with density of states (4 atoms, 1,728 k-points): 21 s on 16 vCPUs (Intel Xeon).", "Together these used 26 vCPU-minutes."]}}